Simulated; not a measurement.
{"formula": "BaNb2O6", "space_group": "Pbam", "property": "surface energy and band edges", "of": {"face": "(1 2 0)", "termination": "half a plane of BaO2, with O at 0.40 Å beneath it as cut"}, "method": {"name": "r²SCAN on a slab, with HSE06 for the band edges that are marked so", "program": "dft", "known_error": "In our tests on ten faces, ionisation energies were on average 0.4 eV off in HSE06 and 0.8 in r²SCAN, and up to 1.1 and 1.7 too low (MgO), and seven faces' affinities 0.3 and 0.4 eV off on average, and up to 0.9 and 1.2; the surface energy is untested."}, "notes": ["The band edges are the crystal's own, and leave out the face's states in the gap.", "The cut leaves half of one plane on each side, and a face that ends in a whole plane can have very different values.", "The cut breaks 17.5 Ba–O (2.73 to 2.96 Å) and 6.4 Nb–O (2.14 to 2.21 Å) bonds per nm², for the two new faces together.", "The slab is bare and stoichiometric. A learned potential (PET-OMat) chose its cut and starting positions, from which r²SCAN relaxed it, with its middle held. A reconstruction may have been missed.", "The remaining notes are on the crystal's structure and ground state.", "A measured crystal that otherwise matches it is reported with a distortion to a lower symmetry, which the calculated one lacks.", "In a wide-gap oxide of Ti, V, Nb, Ta, Mo or W, the gap in r²SCAN is typically 0 to 15% below the measured edge of absorption, by our tests."], "values": {"surface_energy_J_per_m2": 0.79, "ionisation_energy_eV": 5.99, "electron_affinity_eV": 2.9, "ionisation_energy_hse06_eV": 6.71, "electron_affinity_hse06_eV": 2.63, "gap_at_face_eV": 2.87, "filled_surface_states_above_valence_top_eV": 0.22, "tensile_surface_stress_averaged_over_directions_N_per_m": 1.2, "outer_atoms_move_out_from_slab_middle_A": {"O": -0.05, "Ba": -0.5}}, "structure": {"cell": {"a": 6.13, "b": 10.47, "c": 3.897}, "sites": [["Ba", "2a", 0, 0, 0], ["Nb", "4h", 0.0447, 0.3483, 0.5], ["O", "4g", 0.0925, 0.3483, 0], ["O", "4h", 0.1136, 0.8048, 0.5], ["O", "4h", 0.1955, 0.5397, 0.5]], "relaxed_in": "r²SCAN", "starting_structure": "a measured one from the Crystallography Open Database", "slab": {"atoms": 180, "thickness_A": 19.9, "surface_cell": {"a": 7.79, "b": 16.12, "gamma": 90.0}}}, "ground_state": {"method": "r²SCAN", "program": "dft", "energy_above_hull_meV_per_atom": 0, "magnetic_order": "none"}, "notes_on_the_results": {"notes": ["The remaining notes are on the crystal's structure and ground state.", "The crystal's relaxation began in space group P2_1/c with 18 atoms in the primitive cell, and ended within 0.03 Å of the higher symmetry of space group Pbam."]}, "run_times": {"this_property": ["The learned potential PET-OMat, first guess at the structure, which DFT may not use (18 atoms): 8 s on 4 vCPUs (Intel Xeon).", "The learned potential PET-OMat, screening and relaxations of candidate slabs, 4 runs: from 69 s (at most 128 atoms, 1 face) to 11 min (at most 128 atoms, 13 faces) on 16 vCPUs (AMD EPYC), summing to 21 min.", "r²SCAN relaxation in a fixed cell, 6 runs (cell with vacuum): from 81 s (36 atoms, 10 k-points, 9 steps) to 14 min (180 atoms, 3 k-points, 9 steps) on 16 vCPUs, summing to 31 min.", "r²SCAN single point, 8 runs: from 8 s (36 atoms, 42 k-points) to 3.9 min (180 atoms, 6 k-points, cell with vacuum) on 16 vCPUs (AMD EPYC), summing to 7.2 min.", "r²SCAN single point, 4 runs: from 7 s (18 atoms, 48 k-points) to 26 s (36 atoms, 8 k-points, cell with vacuum) on 4 vCPUs (AMD EPYC), summing to 56 s.", "r²SCAN single point with band energies, 3 runs (cell with vacuum): from 61 s (72 atoms, 9 k-points, bands at 20 k-points) to 23 min (180 atoms, 6 k-points, bands at 17 k-points) on 16 vCPUs, summing to 30 min.", "r²SCAN single point with band energies, 2 runs (18 atoms, 30 k-points, bands at 1 k-point): 5 s each on 4 vCPUs (AMD EPYC).", "HSE06 single point with band energies (18 atoms, 30 k-points, bands at 3 k-points): 65 s on 16 vCPUs (Intel Xeon).", "HSE06 single point, 2 runs (36 atoms, cell with vacuum): 4.5 min (8 k-points) and 7.6 min (4 k-points) on 16 vCPUs.", "HSE06 single point (108 atoms, 2 k-points, cell with vacuum): 23 min on 32 vCPUs (AMD EPYC).", "Together these used 39 vCPU-hours.", "These runs were for 3 cuts of its faces together."]}}